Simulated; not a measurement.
{"formula": "C15H8Cl2Fe2O7", "space_group": "P-1", "property": "electric field gradients and quadrupole couplings", "method": {"name": "r²SCAN+rVV10", "program": "dft", "known_error": "In our tests on 74 crystals, 83 quadrupole couplings of various elements lay typically 10% from the measured ones, and within 25% four times in five, though small ones can be far off."}, "notes": ["The gradients are for atoms at rest. Vzz is the tensor's principal value of largest size. A coupling is the size of eQVzz/h, for the isotope's tabulated quadrupole moment Q (Stone, IAEA, INDC(NDS)-0833, 2021). A site's number counts its element's sites in the structure's order.", "Our tests had no ²H. Where water or a CH₃, NH₃ or NH₄ group turns, a measured coupling is an average, and can be far smaller.", "The remaining notes are on the crystal's structure and ground state.", "In a crystal of molecules, the gap in r²SCAN+rVV10 was typically 35 to 45% narrower than by G₀W₀ in our tests."], "caution": "Some of these results are doubtful; see the notes after them.", "values": {"sites": {"Fe1": {"Vzz_1e21_V_per_m2": -7.88, "asymmetry": 0.55}, "Fe2": {"Vzz_1e21_V_per_m2": -7.94, "asymmetry": 0.47}, "H1": {"Vzz_1e21_V_per_m2": 2.91, "asymmetry": 0.06, "isotope": "2H", "quadrupole_coupling_size_MHz": 0.201, "highest_NQR_line_MHz": 0.154}, "H2": {"Vzz_1e21_V_per_m2": 2.9, "asymmetry": 0.06, "isotope": "2H", "quadrupole_coupling_size_MHz": 0.2, "highest_NQR_line_MHz": 0.153}, "H3": {"Vzz_1e21_V_per_m2": 2.91, "asymmetry": 0.07, "isotope": "2H", "quadrupole_coupling_size_MHz": 0.201, "highest_NQR_line_MHz": 0.154}, "H4": {"Vzz_1e21_V_per_m2": 2.93, "asymmetry": 0.04, "isotope": "2H", "quadrupole_coupling_size_MHz": 0.202, "highest_NQR_line_MHz": 0.153}, "H5": {"Vzz_1e21_V_per_m2": 2.9, "asymmetry": 0.06, "isotope": "2H", "quadrupole_coupling_size_MHz": 0.201, "highest_NQR_line_MHz": 0.153}, "H6": {"Vzz_1e21_V_per_m2": 2.9, "asymmetry": 0.06, "isotope": "2H", "quadrupole_coupling_size_MHz": 0.2, "highest_NQR_line_MHz": 0.153}, "H7": {"Vzz_1e21_V_per_m2": 2.89, "asymmetry": 0.05, "isotope": "2H", "quadrupole_coupling_size_MHz": 0.2, "highest_NQR_line_MHz": 0.152}, "H8": {"Vzz_1e21_V_per_m2": 2.89, "asymmetry": 0.04, "isotope": "2H", "quadrupole_coupling_size_MHz": 0.2, "highest_NQR_line_MHz": 0.152}, "C1": {"Vzz_1e21_V_per_m2": 2.25, "asymmetry": 0.42}, "C2": {"Vzz_1e21_V_per_m2": 1.74, "asymmetry": 0.98}, "C3": {"Vzz_1e21_V_per_m2": -3.39, "asymmetry": 0.51}, "C4": {"Vzz_1e21_V_per_m2": 1.4, "asymmetry": 0.95}, "C5": {"Vzz_1e21_V_per_m2": -6.73, "asymmetry": 0.01}, "C6": {"Vzz_1e21_V_per_m2": -6.7, "asymmetry": 0.11}, "C7": {"Vzz_1e21_V_per_m2": -3.58, "asymmetry": 0.53}, "C8": {"Vzz_1e21_V_per_m2": -6.76, "asymmetry": 0.09}, "C9": {"Vzz_1e21_V_per_m2": 2.38, "asymmetry": 0.34}, "C10": {"Vzz_1e21_V_per_m2": 4.47, "asymmetry": 0.03}, "C11": {"Vzz_1e21_V_per_m2": 1.94, "asymmetry": 0.83}, "C12": {"Vzz_1e21_V_per_m2": -1.7, "asymmetry": 1.0}, "C13": {"Vzz_1e21_V_per_m2": -6.77, "asymmetry": 0.09}, "C14": {"Vzz_1e21_V_per_m2": -6.74, "asymmetry": 0.09}, "C15": {"Vzz_1e21_V_per_m2": -6.75, "asymmetry": 0.01}, "O1": {"Vzz_1e21_V_per_m2": -1.37, "asymmetry": 0.41, "isotope": "17O", "quadrupole_coupling_size_MHz": 0.85, "highest_NQR_line_MHz": 0.247}, "O2": {"Vzz_1e21_V_per_m2": 1.49, "asymmetry": 0.67, "isotope": "17O", "quadrupole_coupling_size_MHz": 0.923, "highest_NQR_line_MHz": 0.258}, "O3": {"Vzz_1e21_V_per_m2": -1.2, "asymmetry": 0.94, "isotope": "17O", "quadrupole_coupling_size_MHz": 0.746, "highest_NQR_line_MHz": 0.199}, "O4": {"Vzz_1e21_V_per_m2": -1.46, "asymmetry": 0.84, "isotope": "17O", "quadrupole_coupling_size_MHz": 0.906, "highest_NQR_line_MHz": 0.246}, "O5": {"Vzz_1e21_V_per_m2": 1.65, "asymmetry": 0.92, "isotope": "17O", "quadrupole_coupling_size_MHz": 1.02, "highest_NQR_line_MHz": 0.273}, "O6": {"Vzz_1e21_V_per_m2": -17.4, "asymmetry": 0.28, "isotope": "17O", "quadrupole_coupling_size_MHz": 10.8, "highest_NQR_line_MHz": 3.19}, "O7": {"Vzz_1e21_V_per_m2": -1.26, "asymmetry": 0.17, "isotope": "17O", "quadrupole_coupling_size_MHz": 0.779, "highest_NQR_line_MHz": 0.232}, "Cl1": {"Vzz_1e21_V_per_m2": 36.4, "asymmetry": 0.12, "Vzz_axis": "towards a neighbouring C", "isotope": "35Cl", "quadrupole_coupling_size_MHz": 71.9, "highest_NQR_line_MHz": 36.0}, "Cl2": {"Vzz_1e21_V_per_m2": 35.9, "asymmetry": 0.11, "Vzz_axis": "towards a neighbouring C", "isotope": "35Cl", "quadrupole_coupling_size_MHz": 70.9, "highest_NQR_line_MHz": 35.5}}}, "structure": {"cell": {"a": 7.289, "b": 10.361, "c": 11.884, "alpha": 106.3, "beta": 107.64, "gamma": 89.44}, "sites": [["Fe", "2i", 0.0359, 0.4493, 0.2597], ["Fe", "2i", 0.3739, 0.0949, 0.7754], ["H", "2i", 0.0403, 0.2664, 0.0545], ["H", "2i", 0.0413, 0.2207, 0.6853], ["H", "2i", 0.1079, 0.0942, 0.5654], ["H", "2i", 0.2125, 0.7141, 0.955], ["H", "2i", 0.2716, 0.9352, 0.545], ["H", "2i", 0.3047, 0.3134, 0.1785], ["H", "2i", 0.4202, 0.3894, 0.3433], ["H", "2i", 0.4367, 0.8453, 0.6394], ["C", "2i", 0.0405, 0.7535, 0.7883], ["C", "2i", 0.0653, 0.711, 0.8969], ["C", "2i", 0.087, 0.0284, 0.7186], ["C", "2i", 0.1068, 0.127, 0.66], ["C", "2i", 0.1081, 0.5425, 0.1748], ["C", "2i", 0.1368, 0.5503, 0.4144], ["C", "2i", 0.1486, 0.2778, 0.2973], ["C", "2i", 0.1989, 0.4974, 0.7472], ["C", "2i", 0.201, 0.9169, 0.7061], ["C", "2i", 0.2154, 0.8114, 0.7724], ["C", "2i", 0.2882, 0.3465, 0.2694], ["C", "2i", 0.3279, 0.9172, 0.6343], ["C", "2i", 0.3555, 0.237, 0.8956], ["C", "2i", 0.4415, 0.9639, 0.1193], ["C", "2i", 0.4917, 0.8357, 0.2977], ["O", "2i", 0.158, 0.5978, 0.1169], ["O", "2i", 0.2082, 0.6112, 0.5156], ["O", "2i", 0.3225, -0.0003, 0.0492], ["O", "2i", 0.3487, 0.4612, 0.7504], ["O", "2i", 0.3362, 0.3293, 0.9699], ["O", "2i", 0.3724, 0.7733, 0.8151], ["O", "2i", 0.4098, 0.7966, 0.3516], ["Cl", "2i", 0.0536, 0.9469, 0.1838], ["Cl", "2i", 0.2064, 0.2498, 0.4417]], "relaxed_in": "r²SCAN+rVV10", "starting_structure": "a measured one from the Crystallography Open Database"}, "ground_state": {"method": "r²SCAN+rVV10", "program": "dft", "energy_above_hull_meV_per_atom": 381, "magnetic_order": "none"}, "notes_on_the_results": {"notes": ["By Löwdin's projections, Cl1's p orbital along the axis of Vzz holds 1.26 electrons, and the two across it 1.93 each on average; Cl2's p orbital along the axis of Vzz holds 1.27 electrons, and the two across it 1.94 each on average. These counts move charge from anions to cations, so they compare only between sites with like neighbours, and to about 0.03 electron. In our tests such counts followed large changes of a gradient, but not always those of about 10%.", "Where the asymmetry is near 1, Vzz's sign and axis say little.", "The remaining notes are on the crystal's structure and ground state.", "Its volume ends 7% smaller than in the measured structure from which it began. The calculation leaves out thermal and zero-point expansion."]}, "run_times": {"this_property": ["r²SCAN+rVV10 single point with electric field gradients (68 atoms, 60 k-points): 76 s on 16 vCPUs (Intel Xeon).", "r²SCAN+rVV10 single point (68 atoms, 60 k-points): 71 s on 16 vCPUs (Intel Xeon).", "Together these used 39 vCPU-minutes."]}}